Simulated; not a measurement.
{"formula": "Na3LiRuO5", "space_group": "P-1", "property": "Mössbauer parameters", "of": {"nucleus": "99Ru"}, "method": {"name": "r²SCAN", "program": "dft", "known_error": "In our tests its isomer shifts missed 11 measured ones by 0.06 mm/s on average, of a range of 1.9."}, "notes": ["The parameters are for atoms at rest. Velocities are for the γ ray of 89.4 keV. The coupling is eQVzz, for the excited level's tabulated quadrupole moment Q of +231 mb (Stone, IAEA, INDC(NDS)-0833, 2021).", "The hyperfine field rests on the calculated magnetic order, leaves out its orbital and dipolar parts, which can be as large, and isn't given as a value. In our tests on two oxides, with parallel spins, it was 0.9 and 2.9 times the measured one.", "The isomer shift is against Ru metal, from the density at the nucleus by a straight line that is fitted to the measured shifts of 11 sites. Four of those are complex ions, which we calculated in salts of our own choice. We haven't compared this nucleus's calculated couplings with measured ones.", "The gradients are those of the magnetic state, whose order, uneven filling of the orbitals or slight distortion can give a site a gradient or an asymmetry that the structure's symmetry forbids.", "The gradient at Ru depends on how its open d shell is filled, which spin–orbit coupling, left out here, can change. In our tests on four salts of Fe with nearly degenerate d orbitals, the splittings were mostly 1.6 to 3 times too large.", "The remaining notes are on the crystal's structure and ground state.", "r²SCAN can choose the wrong magnetic order, or give one to a crystal that really has none."], "caution": "The crystal's structure or ground state is in some doubt; see the notes after the results.", "values": {"sites": {"Ru": {"isomer_shift_mm_per_s": 0.31, "quadrupole_coupling_mm_per_s": 0.79, "Vzz_1e21_V_per_m2": 10.2, "asymmetry": 0.74, "Vzz_axis": "towards a neighbouring O", "contact_hyperfine_field_T": null}}}, "structure": {"cell": {"a": 5.607, "b": 6.003, "c": 7.286, "alpha": 76.65, "beta": 72.33, "gamma": 72.9}, "sites": [["Na", "2i", 0.017, 0.2462, 0.497], ["Na", "2i", 0.1768, 0.0537, 0.1083], ["Na", "2i", 0.1994, 0.5497, 0.1049], ["Li", "2i", 0.3918, 0.8601, 0.6628], ["Ru", "2i", 0.3999, 0.341, 0.7026], ["O", "2i", 0.1506, 0.1561, 0.7809], ["O", "2i", 0.151, 0.6186, 0.771], ["O", "2i", 0.3461, 0.9194, 0.395], ["O", "2i", 0.3467, 0.4454, 0.4239], ["O", "2i", 0.4837, 0.2687, 0.9364]], "relaxed_in": "r²SCAN", "starting_structure": "a guess, made by putting other elements into another crystal's structure, and relaxing or resizing it with learned potentials"}, "ground_state": {"method": "r²SCAN", "program": "dft", "energy_above_hull_meV_per_atom": 0, "magnetic_order": "antiferromagnetic"}, "notes_on_the_results": {"notes": ["At Ru the calculation gives a contact hyperfine field of size 35.2 T.", "By Löwdin's projections, Ru's d orbitals hold 5.93 electrons, and dxy + dx²−y² − (dxz + dyz)/2 − dz² is +0.15, with z along the axis of Vzz. These counts move charge from anions to cations, so they compare only between sites with like neighbours, and to about 0.03 electron. A positive imbalance makes Vzz more positive, but uneven p orbitals, which aren't counted, often outweigh it.", "The remaining notes are on the crystal's structure and ground state.", "Without a U, the gap in r²SCAN of a compound with moments on an open d shell can be several times too narrow.", "The ground state leaves out spin–orbit coupling, which is strong on Ru, and can change or remove the moments, and with them the order and any gap."]}, "run_times": {"this_property": ["r²SCAN single point with electric field gradients (40 atoms, 210 k-points, spin-polarised): 1.8 min on 16 vCPUs (AMD EPYC).", "r²SCAN single point (40 atoms, 210 k-points, spin-polarised): 6.5 min on 16 vCPUs (Intel Xeon).", "Together these used 2.2 vCPU-hours."]}}